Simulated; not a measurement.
{"formula": "PbSO4", "space_group": "Pnma", "property": "relaxed structure and ground state", "method": {"name": "rVV10", "program": "VASP 6.6.1", "in_general": "The crystal is relaxed with density functional theory in VASP, a plane-wave PAW code, using rVV10, a nonlocal van der Waals functional, with spin. DFT starts from a learned potential's guess (PET-MAD or PET-OMat) where that lies near the starting structure, and from the starting structure too where the guess goes far. A few collinear magnetic orders are tried wherever a moment survives, and the relaxation keeps the starting symmetry unless such an order lowers it. All this is at 0 K, for perfectly ordered crystals, without zero-point energy, spin–orbit coupling or a Hubbard U. VASP gives the energies, forces and stresses, and our own optimiser moves the atoms and the cell, with the stress corrected for the finite cutoff.", "caveats": ["Spin–orbit coupling, which is left out, may narrow this gap. In our tests on 186 insulators with lead, pooled over methods from PBE and r²SCAN to hybrids and G₀W₀, it took 0.3 eV off the gap in the median, and up to 1.4."]}, "structure": {"cell": {"a": 8.507, "b": 5.456, "c": 7.012}, "sites": [["Pb", "4c", 0.1838, 0.25, 0.1649], ["S", "4c", 0.0644, 0.25, 0.6837], ["O", "4c", 0.1975, 0.25, 0.5429], ["O", "4c", 0.4078, 0.25, 0.9086], ["O", "8d", 0.0804, 0.0253, 0.8101]], "relaxed_in": "rVV10", "starting_structure": "a measured one from the Crystallography Open Database", "before_relaxation": {"space_group": "Pnma", "cell": {"a": 8.48, "b": 5.398, "c": 6.958}, "sites": [["Pb", "4c", 0.1878, 0.25, 0.1672], ["S", "4c", 0.0638, 0.25, 0.6837], ["O", "4c", 0.1928, 0.25, 0.5474], ["O", "4c", 0.4079, 0.25, 0.9047], ["O", "8d", 0.0809, 0.0253, 0.809]]}}, "values": {"volume_Å3_per_atom": 13.56, "density_g_per_cm3": 6.19, "formation_energy_eV_per_atom": -1.53, "band_gap_eV": 3.93, "least_direct_gap_eV": 4.16, "magnetic_order": "none"}, "measured": ["Measured at an unlisted temperature: a = 8.480 Å, b = 5.398 Å and c = 6.958 Å (Antao, American Mineralogist, 2012; COD 9015524). The relaxed volume is 2.2% larger. In the measured cell, the relaxed fractional coordinates put every atom within 0.06 Å of its measured place."], "notes_on_the_results": {"notes": ["Relaxed PbSO₄: space group Pnma, 24 atoms in the primitive cell, 13.56 Å³ per atom, 6.19 g/cm³", "Neighbours: Pb has 10 O at 2.62 to 3.03 Å [2 more O at 3.31 Å]. S has 4 O (1 at 1.48, 1 at 1.50 and 2 at 1.52 Å). O1 has 1 S at 1.50 Å and 3 Pb (1 at 2.65 and 2 at 3.03 Å). O2 has 1 S at 1.48 Å and 1 Pb at 2.62 Å (S–O–Pb 163°). O3 has 1 S at 1.52 Å and 3 Pb (1 at 2.70, 1 at 2.71 and 1 at 2.91 Å).", "Formation energy: −1.530 eV per atom, from fcc Pb (space group Fm-3m), orthorhombic S₈ (space group Fddd) and O₂ molecules.", "Magnetism: no moments survive from a start with parallel spins.", "Band gap (rVV10): 3.93 eV, indirect, from a point near k = (0, 0.25, 0) to the zone-boundary point k = (0, 0.5, 0.5). The least direct gap is 4.16 eV, at the zone-boundary point k = (0, 0.5, 0.5). Spin–orbit coupling, which is left out, may narrow this gap. In our tests on 186 insulators with lead, pooled over methods from PBE and r²SCAN to hybrids and G₀W₀, it took 0.3 eV off the gap in the median, and up to 1.4. Here k is in the reciprocal axes of the conventional cell."]}, "run_times": {"this_calculation": ["VASP, rVV10 single point (24 atoms, 16 k-points, spin-polarised, light settings): 1.8 min on 32 vCPUs (AMD EPYC).", "The learned potential PET-OMat, finite-difference Hessian to precondition DFT's relaxation, 2 runs (24 atoms): 10 s each on 4 vCPUs (Intel Xeon).", "VASP, rVV10 relaxation, 2 runs (24 atoms): 6.0 min (72 k-points, 3 steps) and 6.8 min (16 k-points, 6 steps) on 32 vCPUs (AMD EPYC).", "VASP, rVV10 single point with band energies (24 atoms, 36 k-points, bands at 80 k-points): 3.1 min on 32 vCPUs (AMD EPYC).", "Together these used 9.5 vCPU-hours."]}}